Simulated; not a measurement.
{"formula": "La3Si2O", "space_group": "C2/c", "property": "band gap", "method": {"name": "HSE06, without phonons or spin–orbit coupling", "program": "dft", "known_error": "In our tests HSE06 closed several narrow gaps, of up to 0.3 eV, and an optical one of 0.75 eV. A zero can also be false where the real crystal has a lower symmetry."}, "notes": ["The calculation keeps the crystal's symmetry, so it could miss a gap that needs orbitals or charges to order, or atoms to pair."], "values": {"band_gap_eV": 0.0}, "structure": {"cell": {"a": 12.265, "b": 6.278, "c": 8.053, "beta": 101.65}, "sites": [["La", "4e", 0, 0.0947, 0.25], ["La", "8f", 0.1454, 0.3918, 0.6501], ["Si", "8f", 0.1756, 0.1297, 0.0185], ["O", "4e", 0, 0.453, 0.25]], "relaxed_in": "r²SCAN", "starting_structure": "a calculated one from the Alexandria database"}, "ground_state": {"method": "r²SCAN", "program": "dft", "energy_above_hull_meV_per_atom": 84, "band_gap_eV": 0.0, "magnetic_order": "none"}, "run_times": {"this_property": ["HSE06 single point with band energies (12 atoms, 50 k-points, bands at 12 k-points): 4.5 min on 16 vCPUs (AMD EPYC)."]}}